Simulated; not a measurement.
{"formula": "C2H3N3O4SZn", "space_group": "P-1", "property": "refractive index and optical absorption", "method": {"name": "r²SCAN+rVV10 by independent particles, moved to HSE06's gap, without excitons, local fields, phonons or spin–orbit coupling", "program": "dft", "known_error": "In our tests on 54 crystals with direct gaps over 1.2 eV, it missed the refractive index measured below the gap by 3% on average, while Abbe numbers were about a quarter too high, and absorption near the edge was often only half the measured."}, "notes": ["Local fields, which are strong in a molecule or a molecular ion, would lower the index most along its bonds, and can halve the birefringence, though they hardly changed a carbonate's.", "The onsets share the error of HSE06's gap. In our tests on 19 crystals other than halides to which it gave over 6 eV, HSE06 missed the measured gap, mostly an edge of absorption, by 0.65 eV on average, and was usually too narrow.", "Coordinates of k are in the reciprocal axes of the conventional cell.", "The remaining notes are on the crystal's structure and ground state.", "The gap in r²SCAN+rVV10 is typically 20 to 30% too narrow, by our tests."], "structure": {"cell": {"a": 5.117, "b": 7.605, "c": 15.097, "alpha": 87.75, "beta": 88.03, "gamma": 84.09}, "sites": [["Zn", "1a", 0, 0, 0], ["Zn", "1g", 0, 0.5, 0.5], ["Zn", "2i", 0.3156, 0.391, 0.2681], ["C", "2i", -0.0021, 0.8952, 0.6907], ["C", "2i", 0.0754, 0.4846, 0.8633], ["C", "2i", 0.1935, 0.8459, 0.5647], ["C", "2i", 0.2031, 0.7046, 0.1401], ["O", "2i", 0.1912, 0.1156, 0.1026], ["O", "2i", 0.2174, 0.6142, 0.3973], ["O", "2i", 0.3466, 0.355, 0.5468], ["O", "2i", 0.3459, 0.9825, 0.9211], ["O", "2i", 0.3958, 0.4956, 0.6863], ["O", "2i", 0.4829, 0.7965, 0.8004], ["O", "2i", 0.4899, 0.8208, 0.3264], ["O", "2i", 0.5092, 0.6732, 0.9503], ["N", "2i", 0.0311, 0.7242, 0.5779], ["N", "2i", 0.0516, 0.7571, 0.0735], ["N", "2i", 0.0942, 0.2434, 0.3419], ["N", "2i", 0.1238, 0.3642, 0.9277], ["N", "2i", 0.1303, 0.5549, 0.1812], ["N", "2i", 0.1776, 0.9545, 0.6337], ["H", "2i", 0.0597, 0.0505, 0.2457], ["H", "2i", 0.1854, 0.5968, 0.8506], ["H", "2i", 0.2727, 0.3539, 0.9746], ["H", "2i", 0.2989, 0.0541, 0.6459], ["H", "2i", 0.3252, 0.8557, 0.5081], ["H", "2i", 0.3644, 0.7741, 0.1595], ["S", "2i", 0.4639, 0.1661, 0.1054], ["S", "2i", 0.4932, 0.6482, 0.3739]], "relaxed_in": "r²SCAN+rVV10", "starting_structure": "a measured one from the Crystallography Open Database"}, "values": {"refractive_index_at_long_wavelengths": 1.65, "electronic_permittivity": 2.74, "refractive_index_at_589_nm": 1.67, "refractive_index_at_589_nm_by_polarisation": {"at 44° from a": 1.6, "at 12° from c": 1.68, "at 37° from b": 1.73}, "birefringence_at_long_wavelengths": 0.123, "birefringence_at_589_nm": 0.129, "abbe_number": 59, "onset_of_direct_absorption_at_1_per_μm_eV": 6.59, "onset_above_band_gap_eV": 0.1, "onset_of_direct_absorption_at_10_per_μm_eV": 6.83, "direct_absorption_at_589_nm_per_μm": 0, "efficiency_of_an_ideal_solar_cell_0.5_μm_thick_by_direct_absorption_percent": 0.0}, "ground_state": {"method": "r²SCAN+rVV10", "program": "dft", "energy_above_hull_meV_per_atom": 162, "magnetic_order": "none"}, "notes_on_the_results": {"notes": ["Every transition is moved up by 1.42 eV, which makes the least direct gap 6.48 eV, as in HSE06. That is also its band gap.", "The transition across r²SCAN+rVV10's least direct gap, at the zone-boundary point k = (0.5, 0.5, 0.5), is forbidden or nearly so: its Kane energy 2|p|²/m is under 0.01 eV. The first transition at that point whose mean Kane energy is 1 eV or more lies 0.86 eV higher.", "Some polarisation reaches 1 per μm at 6.56 eV, and at 6.65 eV all of them do, a spread of 0.08 eV. The first polarisation lies at 28° from b and the last at 28° from a, 68° apart.", "Up to 13 eV, the mean ε₂, smoothed by 0.1 eV, has peaks of 2.6 at 7.6 eV, 2.2 at 8.2 eV, 2.1 at 9.0 eV and 2.5 at 11.7 eV."]}, "run_times": {"this_property": ["HSE06 single point with band energies (56 atoms, 12 k-points, bands at 6 k-points): 34 s on 16 vCPUs (AMD EPYC).", "r²SCAN+rVV10 single point with independent-particle optics (56 atoms, 32 k-points, 275 bands, k·p interpolation between the k-points): 55 s on 16 vCPUs (AMD EPYC).", "r²SCAN+rVV10 single point with independent-particle optics (56 atoms, 32 k-points, 1 k-point for the optics, 93 empty bands): 36 s on 16 vCPUs (AMD EPYC).", "Together these used 33 vCPU-minutes."]}}